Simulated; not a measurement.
{"formula": "SnIrTe4", "space_group": "C2/m", "property": "Mössbauer parameters", "of": {"nucleus": "193Ir"}, "method": {"name": "r²SCAN+rVV10", "program": "dft", "known_error": "These runs use's own PAW data, which differ from the ground state's."}, "notes": ["Spin–orbit coupling is left out, which can move the gradients at and beside Sn, Ir and Te. In our tests it moved some heavy elements' by next to nothing, and Bi's in Bi₂Se₃ by over half."], "structure": {"cell": {"a": 13.19, "b": 4.08, "c": 7.212, "beta": 120.82}, "sites": [["Sn", "2a", 0, 0, 0], ["Ir", "2d", 0, 0.5, 0.5], ["Te", "4i", 0.1245, 0, 0.7613], ["Te", "4i", 0.3623, 0, 0.6698]], "relaxed_in": "r²SCAN+rVV10", "starting_structure": "a calculated one from the Alexandria database"}, "values": {"sites": {"Ir": {"isomer_shift_mm_per_s": -0.8, "quadrupole_splitting_mm_per_s": 1.14, "Vzz_1e21_V_per_m2": 7.27, "asymmetry": 0.32, "Vzz_axis": "at 36° to its shortest bond (to Te)"}}}, "ground_state": {"method": "r²SCAN+rVV10", "program": "dft", "energy_above_hull_meV_per_atom": 32, "magnetic_order": "none"}, "notes_on_the_results": {"notes": ["The parameters are for atoms at rest. Velocities are for the γ ray of 73 keV. The splitting has the sign of eQVzz, for the ground level's tabulated quadrupole moment Q of +751 mb (Stone, IAEA, INDC(NDS)-0833, 2021).", "By Löwdin's projections in the DFT code, Ir's d orbitals hold 8.09 electrons, and dxy + dx²−y² − (dxz + dyz)/2 − dz² is +0.03, with z along the axis of Vzz. These counts move charge from anions to cations, so they compare only between sites with like neighbours, and to about 0.03 electron. A positive imbalance makes Vzz more positive, but uneven p orbitals, which aren't counted, often outweigh it.", "The isomer shift is against Ir metal, from the density at the nucleus by a straight line that is fitted to the measured shifts of 7 sites. So few sites make the known error itself unsure, and five of them are complex ions, which we calculated in salts of our own choice."]}, "run_times": {"this_property": ["r²SCAN+rVV10 single point with electric field gradients (6 atoms, 2,400 k-points): 33 s on 16 vCPUs (Intel Xeon).", "r²SCAN+rVV10 single point with electric field gradients on a coarser k-mesh as a check (6 atoms, 1,280 k-points): 2.5 min on 4 vCPUs (Intel Xeon).", "r²SCAN+rVV10 single point (6 atoms, 540 k-points): 13 s on 16 vCPUs (AMD EPYC).", "Together these used 22 vCPU-minutes."]}}